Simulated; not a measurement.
{"formula": "Ba2NiMoO6", "space_group": "Fm-3m", "property": "surface energy and band edges", "of": {"face": "(1 1 0)", "termination": "2 O, with Ba2NiMoO2 at 1.36 Å beneath it as cut"}, "method": {"name": "r²SCAN+U (U = 2.4 eV on Ni and 2.7 eV on Mo) on a slab, with HSE06 for the band edges that are marked so", "program": "dft", "known_error": "Magnets with a gap are untested, and on ten faces of other crystals ionisation energies were on average 0.8 eV too low in r²SCAN and 0.4 eV off in HSE06, and up to 1.7 and 1.1 too low. No slab in those tests had a U."}, "notes": ["The slab was started in the crystal's magnetic order, and no other was tried at the face.", "The band edges are the crystal's own, and leave out the face's states in the gap.", "The moments are sizes, for each element's outermost atoms, however deep those lie. Each is within a sphere whose radius is about 0.4 of its atom's shortest bond, so a change in that bond at the face changes the value by that alone.", "The cut parts a slightly buckled plane of atoms, and a face that ends in the whole plane can have very different values.", "The cut breaks 26.1 Ba–O (2.85 Å) and 8.7 Ni–O (2.11 Å) bonds per nm², for the two new faces together.", "With a U, the d or f electrons at a face may have several states, and no other was sought.", "The slab is bare and stoichiometric. A learned potential (PET-OMat) chose its cut and starting positions, from which r²SCAN+U relaxed it, with its middle held. A reconstruction may have been missed.", "The remaining notes are on the crystal's structure and ground state.", "In our tests on oxides of divalent Mn or Ni, the gap in r²SCAN with a U was mostly too narrow, by up to 1.8 eV.", "r²SCAN+U can choose the wrong magnetic order, or give one to a crystal that really has none."], "structure": {"cell": {"a": 8.068}, "sites": [["Ba", "8c", 0.25, 0.25, 0.25], ["Ni", "4a", 0, 0, 0], ["Mo", "4b", 0.5, 0.5, 0.5], ["O", "24e", 0.2613, 0, 0]], "relaxed_in": "r²SCAN+U (U = 2.4 eV on Ni and 2.7 eV on Mo)", "starting_structure": "a measured one from the Crystallography Open Database", "slab": {"atoms": 120, "thickness_A": 17.1, "surface_cell": {"a": 9.88, "b": 9.88, "gamma": 109.5}}}, "values": {"surface_energy_J_per_m2": 1.03, "ionisation_energy_eV": 6.3, "electron_affinity_eV": 3.54, "ionisation_energy_hse06_eV": 6.97, "electron_affinity_hse06_eV": 3.32, "gap_at_face_eV": 2.06, "filled_surface_states_above_valence_top_eV": 0.6, "empty_surface_states_below_conduction_bottom_eV": 0.1, "tensile_surface_stress_averaged_over_directions_N_per_m": 0.3, "outer_atoms_move_out_from_slab_middle_A": {"O": -0.08}, "moment_within_spheres_of_topmost_atoms_μB": {"Ni": 1.59}, "their_moment_within_spheres_in_the_crystal_μB": {"Ni": 1.72}}, "ground_state": {"method": "r²SCAN+U", "program": "dft", "energy_above_hull_meV_per_atom": 0, "magnetic_order": "antiferromagnetic"}, "run_times": {"this_property": ["The learned potential PET-OMat, first guess at the structure, which DFT may not use (20 atoms): 9 s on 4 vCPUs (Intel Xeon).", "The learned potential PET-OMat, screening and relaxations of candidate slabs, 4 runs: from 59 s (at most 96 atoms, 1 face) to 5.0 min (at most 200 atoms, 2 faces) on 16 vCPUs (AMD EPYC), summing to 9.2 min.", "r²SCAN+U relaxation in a fixed cell (80 atoms, 4 k-points, spin-polarised, cell with vacuum, 8 steps): 7 s on one H100 GPU.", "r²SCAN+U relaxation in a fixed cell, 7 runs (spin-polarised, cell with vacuum): from 35 s (60 atoms, 6 k-points, 4 steps) to 5.7 min (120 atoms, 6 k-points, 7 steps) on 16 vCPUs, summing to 17 min.", "r²SCAN+U single point, 7 runs (spin-polarised): from 42 s (20 atoms, 48 k-points) to 5.7 min (80 atoms, 9 k-points, cell with vacuum) on 4 vCPUs, summing to 17 min.", "r²SCAN+U single point, 9 runs (spin-polarised, cell with vacuum): from 19 s (60 atoms, 6 k-points) to 5.4 min (120 atoms, 9 k-points) on 16 vCPUs, summing to 13 min.", "r²SCAN+U single point with band energies, 4 runs (spin-polarised, cell with vacuum): from 3.5 min (120 atoms, 12 k-points, bands at 18 k-points) to 11 min (100 atoms, 8 k-points, bands at 18 k-points) on 16 vCPUs, summing to 26 min.", "r²SCAN+U single point with band energies (20 atoms, 32 k-points, bands at 1 k-point, spin-polarised): 23 s on 4 vCPUs (Intel Xeon).", "HSE06 single point (20 atoms, 32 k-points, spin-polarised): 27 s on 16 vCPUs (AMD EPYC).", "HSE06 single point, 4 runs (spin-polarised, cell with vacuum): from 3.7 min (60 atoms, 6 k-points) to 8.5 min (80 atoms, 4 k-points) on 16 vCPUs, summing to 25 min.", "Together these used 25 vCPU-hours and 7 s of an H100.", "These runs were for 4 cuts of its faces together."]}}